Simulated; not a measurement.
{"formula": "BaAl2O4", "space_group": "P6_3", "property": "point defect", "of": {"defect": "N on O's site", "site": ["O", "6c", 0.1818, 0.6846, 0.7439]}, "method": {"name": "r²SCAN supercell at one k-point, searched from several starting structures in PBEsol, corrected for its size, and set against HSE06's band edges", "program": "VASP 6.6.1, with our DFT code for the band edges and the permittivity, and pydefect 0.10.1 for the correction", "known_error": "Twenty-four acceptors' levels were 0.26 eV from measured ones on average, and mostly too deep; formation energies were 0.5 eV off for Schottky and Frenkel pairs, nearly all in halides, and a like calculation of neutral oxygen vacancies was 0.8 eV off."}, "notes": ["The remaining notes are on the crystal's structure and ground state.", "The gap in r²SCAN is typically 20 to 30% too narrow, by our tests."], "caution": "Some of these results are doubtful; see the notes after them.", "structure": {"cell": {"a": 10.458, "c": 8.789}, "sites": [["Ba", "2a", 0, 0, 0], ["Ba", "6c", 0.0077, 0.5009, 0.0121], ["Al", "2b", "1/3", "2/3", 0.2018], ["Al", "2b", "1/3", "2/3", 0.8009], ["Al", "6c", 0.1539, 0.3281, 0.7048], ["Al", "6c", 0.1552, 0.3311, 0.3181], ["O", "2b", "1/3", "2/3", 1.0013], ["O", "6c", -0.0031, 0.8197, 0.7342], ["O", "6c", -0.0004, 0.3136, 0.8006], ["O", "6c", 0.1112, 0.3212, 0.5114], ["O", "6c", 0.1818, 0.6846, 0.7439], ["O", "6c", 0.1792, 0.5009, 0.2565]], "relaxed_in": "r²SCAN", "starting_structure": "a measured one from the Crystallography Open Database"}, "values": {"host_band_gap_eV": 5.8, "stable_charges": [3, 2, 0, -1], "further_charges_may_be_stable": true, "transition_levels": [{"charges": "+3/+2", "above_valence_band_eV": 0.01, "below_conduction_band_eV": 5.8}, {"charges": "+2/0", "above_valence_band_eV": 1.07, "below_conduction_band_eV": 4.73}, {"charges": "0/-1", "above_valence_band_eV": 2.92, "below_conduction_band_eV": 2.89}], "formation_energy_with_fermi_level_at_valence_band_top_eV": {"+3": -0.02, "+2": -0.01, "+1": 1.11, "0": 2.12, "-1": 5.04}, "formation_energy_with_fermi_level_in_mid_gap_eV": 2.12, "growth_for_these_energies": {"favours_the_defect": "most", "chemical_potentials_from_elements_at_0_K_eV": {"N": -1.03, "O": -4.34}, "in_equilibrium_with": ["N₂ gas at 1000 K and 1 bar", "solid Ba₃Al₄O₉ (structure by analogy)", "solid AlN from the Materials Project"]}, "unpaired_electrons": {"+3": 0, "+2": 1, "0": 1, "-1": 0}, "capture_of_a_carrier": {"charge_before": -1, "captures": "hole", "zero_phonon_line_eV": 2.92, "relaxation_energy_eV": 1.1, "mean_phonon_energy_meV": 64, "huang_rhys_factor": 17.1, "classical_barrier_to_nonradiative_capture_eV": 0.74, "emission_peak_if_radiative_eV": 1.81, "emission_width_at_300_K_eV": 0.68}}, "ground_state": {"method": "r²SCAN", "program": "our DFT code", "energy_above_hull_meV_per_atom": 0, "magnetic_order": "none"}, "notes_on_the_results": {"notes": ["Charges from +3 to −1 were calculated, in a supercell of 112 atoms whose images lie 10.5 Å apart. There, at one mean-value k-point, away from Γ, VASP relaxed 16 defect structures with PBEsol, and then, with r²SCAN, the best at each charge that the defect held. A relaxation stops, often at its first step in the second functional, once it is predicted to gain under 4 meV more in the first or 8 meV in the second, and that gain is counted. One that runs out of steps may have up to 50 meV left. The size correction (after Kumagai and Oba) uses a static permittivity of 10.6 to 10.8 by axis. Of three sites it is on the one that is lowest at a charge of −1, by 0.10 and 0.23 eV in PBEsol. Its other charges were started only there, and on another site its levels may differ. Of the six sites that O has, only three were calculated.", "Aligned by the mean electrostatic potential, HSE06's valence-band top lies 0.81 eV below r²SCAN's, and its conduction-band bottom 0.26 eV above r²SCAN's, whose gap is 4.74 eV with the supercell's settings. Unless it is said below, a deep level stays put while those edges move, so its depth changes by that edge's shift.", "The level (+2/0) takes more than one electron at once, but there the charge +1 lies 0.06 eV higher, so near that a negative U isn't shown.", "At a charge of −1, it has 2 Al at 1.79 Å, where O had 2 Al at 1.76 Å. At a charge of 0, with one unpaired electron and 80% of the atoms' spin on one N, it has 2 Al at 1.85 Å, where O had 2 Al at 1.76 Å. At a charge of +2, with one unpaired electron and 65% of the atoms' spin on one N, it has 1 O at 1.42 Å and 1 Al at 1.85 Å, where O had 2 Al at 1.76 Å (of which 1 Al is now 1.97 Å away), and lies 0.5 Å off the site, and 2 O atoms have moved 1.0 to 1.2 Å towards the defect's site. At a charge of +3, it has 1 O at 1.40 Å and 1 Al at 1.85 Å, where O had 2 Al at 1.76 Å (of which 1 Al is now 1.97 Å away), and lies 0.6 Å off the site, and 2 O atoms have moved 1.0 to 1.1 Å towards the defect's site.", "At a charge of −1 the defect can capture a hole from the valence-band top, which frees 2.92 eV. The atoms then move, by 3.9 amu^½ Å in mass-weighted distance, and give 1.10 eV to phonons, so the emission peaks at 1.81 eV. Of that relaxation, 0.36 eV is the correction for the cell's size, mostly for the ions' polarisation beyond it. The motion and its forces are only those within the cell. By the forces that set off that motion, the phonons' mean energy is 64 meV, and so the Huang–Rhys factor is 17. That makes the band 0.63 eV wide at half its height in the cold, and 0.68 eV at 300 K. The two states' parabolas cross 0.74 eV up, which is the classical barrier to capture without light. Any error in HSE06's gap passes into these energies. Stiff modes rule the phonons' mean energy, so the Huang–Rhys factor is a lower bound. The hole is taken from its band's edge, though by this method it first traps itself in this crystal, by 0.84 eV, which would lower the zero-phonon line by as much. In our tests in GaN, this method's emission peaks were 0.15 to 0.9 eV too low.", "At a charge of +3 at least one starting structure didn't settle, or rearranged the whole cell, and is left out. That near the valence-band top, and at so high a charge, (+3/+2) may not lie in the gap at all, given the error of the correction for the cell's size.", "N₂ and O₂ are taken as no richer than at 1000 K and 1 bar, and all else is at 0 K. With the Fermi level less than 0.01 eV above the valence-band top, or less than 0.76 eV below the conduction-band bottom, its energy is below zero, so it would form until it had pushed the Fermi level back.", "The level (+3/+2) lies inside r²SCAN's own valence band, and would leave the gap if it moved with that edge to HSE06's. By this method, the last hole at a charge of +3 is bound hardly more deeply, if at all, than one that traps itself in the perfect crystal, which gains 0.84 eV with its self-interaction avoided. So it may belong or pass to the host, and that charge may not be stable. Only the nearest neighbours are listed, so longer bonds may be left out. HSE06 often makes so wide a gap too narrow, by a few tenths of an eV or, in the widest, by over 2 eV, so levels may lie further from one edge or both than is given, and one just inside the true gap may be missed. The edges' error also passes into the formation energies of charged states, and of those with a shallow or localised carrier."]}, "run_times": {"this_property": ["Our DFT code, r²SCAN single point (56 atoms, 3×3×3 k-mesh): 14 s on 16 vCPUs (AMD EPYC).", "Our DFT code, HSE06 single point with band energies (56 atoms, 12 k-points, bands at 1 k-point): 3.6 min on 32 vCPUs (AMD EPYC).", "Our DFT code, r²SCAN single point with band energies (56 atoms, 36 k-points, bands at 4 k-points): 24 s on 16 vCPUs (AMD EPYC).", "Our DFT code, r²SCAN DFPT Γ-point phonons, permittivity and Born charges with their ground state (56 atoms, 3×3×3 k-mesh, further k-points of its own for the field's response): 6.1 min on 16 vCPUs (AMD EPYC).", "pydefect, finite-size charge corrections, 18 runs: 2 to 5 s each on 4 vCPUs, summing to 53 s.", "Its runs, timed or not, include those on the perfect crystal, and any on an element, but not those behind its hull of competing phases."]}}